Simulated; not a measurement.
{"formula": "PbNb5Se8", "space_group": "C2/m", "property": "relaxed structure and formation energy", "method": {"name": "r²SCAN", "program": "dft", "known_error": "On compounds other than oxides and halides in our tests, it missed measured formation enthalpies by 0.06 eV per atom and volumes by 1.6% on average. Its competing phases and elements may have used any of our builds. Put on one zero, their energies agreed within 0.13 meV per atom in nine of ten, but about one magnetic run in fifty ended in another state."}, "notes": ["A learned potential took the relaxation's first steps, and DFT finished it. No distortion of lower symmetry was looked for, except any that an order of spins or orbitals brings, so the crystal may be unstable against one.", "The values with spin–orbit coupling rest on a further run, with no atom moved and the spins started along c. All the others leave it out.", "The hull is built from a list of measured and predicted phases of these elements, in the same method. Most of those were relaxed by a learned potential and then loosely by DFT, which in a few left the potential's cell as it was.", "In our tests the cohesive energies of 22 transition metals missed by 0.4 eV per atom on average, and a compound carries its elements' errors in proportion.", "Without spin–orbit coupling, which lowers free atoms of Tl, Pb, Bi and Po, the cohesive energy is too high.", "The states at the Fermi level are averaged over about 0.1 eV.", "A label such as Nb1 counts that element's sites, in the structure's order.", "The formation energy is relative to fcc Pb, bcc Nb and trigonal Se.", "Our list of phases has no other structure of this formula, so none was compared."], "caution": "Some of these results are doubtful; see the notes after them.", "values": {"formation_energy_eV_per_atom": -0.898, "energy_above_hull_meV_per_atom": 87, "cohesive_energy_eV_per_atom": 4.84, "band_gap_eV": 0.0, "states_at_fermi_level_per_eV_per_atom": 0.33, "unenhanced_sommerfeld_coefficient_mJ_per_K2_per_mol_of_atoms": 0.78, "density_g_per_cm3": 7.31, "volume_Å3_per_atom": 21.14, "magnetic_order": "ferromagnetic", "kind_of_order_is_decided_in_this_method": false, "net_moment_μB_per_formula_unit": 0.28, "formation_energy_with_spin_orbit_eV_per_atom": -0.895, "band_gap_with_spin_orbit_eV": 0.0, "states_at_fermi_level_with_spin_orbit_per_eV_per_atom": 0.31, "dimensions_of_bonding": 3, "is_polar": false, "nearest_neighbours_Å": {"Nb–Se": 2.51, "Pb–Se": 3.29}, "neighbours": {"Pb": "10 Se (4 at 3.29, 2 at 3.38 and 4 at 3.45 Å) and 2 Pb at 3.47 Å", "Nb1": "6 Se at 2.65 Å and 6 Nb (4 at 3.14 and 2 at 3.47 Å) [NbSe₆ octahedron, angles 78 to 102°]", "Nb2": "6 Se at 2.51 to 2.98 Å and 5 Nb (2 at 3.14, 1 at 3.43 and 2 at 3.47 Å) [NbSe₆ octahedron, uneven bonds, angles 77 to 109°]", "Nb3": "6 Se at 2.54 to 2.80 Å and 5 Nb (2 at 3.02, 1 at 3.43 and 2 at 3.47 Å) [NbSe₆ octahedron, uneven bonds, angles 77 to 108°]", "Se1": "4 Nb (1 at 2.51, 2 at 2.65 and 1 at 2.80 Å) and 1 Pb at 3.38 Å", "Se2": "5 Nb (2 at 2.72, 2 at 2.78 and 1 at 2.98 Å)", "Se3 and Se4": "3 Nb at 2.54 to 2.65 Å and 2 Pb at 3.29 to 3.45 Å"}, "lowest_mixture_of_other_formulas": [{"formula": "Nb3Se4", "space_group": "P6_3/m", "share_of_atoms": 0.5, "formation_energy_eV_per_atom": -1.028, "structure_is_from": "the Materials Project"}, {"formula": "PbNb3Se6", "space_group": "P6_3/mcm", "share_of_atoms": 0.357, "formation_energy_eV_per_atom": -0.984, "structure_is_by_analogy": true}, {"formula": "PbNbSe2", "space_group": "P6_3/mmc", "share_of_atoms": 0.143, "formation_energy_eV_per_atom": -0.838, "structure_is_by_analogy": true}], "energy_above_that_mixture_meV_per_atom": 87}, "structure": {"cell": {"a": 18.684, "b": 3.468, "c": 9.39, "beta": 103.35}, "sites": [["Pb", "2a", 0, 0, 0], ["Nb", "2d", 0, 0.5, 0.5], ["Nb", "4i", 0.1404, 0, 0.5016], ["Nb", "4i", 0.2128, 0, 0.8727], ["Se", "4i", 0.0692, 0, 0.698], ["Se", "4i", 0.2599, 0, 0.34], ["Se", "4i", 0.3492, 0, 0.9921], ["Se", "4i", 0.4147, 0, 0.6898]], "relaxed_in": "r²SCAN", "before_relaxation": {"source": "a calculated one from the Materials Project", "space_group": "C2/m", "cell": {"a": 18.514, "b": 3.506, "c": 9.436, "beta": 103.23}, "sites": [["Pb", "2a", 0, 0, 0], ["Nb", "2d", 0, 0.5, 0.5], ["Nb", "4i", 0.1412, 0, 0.4966], ["Nb", "4i", 0.2109, 0, 0.8678], ["Se", "4i", 0.0699, 0, 0.6986], ["Se", "4i", 0.2606, 0, 0.3393], ["Se", "4i", 0.35, 0, 0.9914], ["Se", "4i", 0.4153, 0, 0.6926]]}}, "notes_on_the_results": {"notes": ["Through its 10 Se, Pb shares faces with 2 Pb and 2 Nb, edges with 6 Nb, and corners with 14 Nb. Through its 6 Se, Nb1 shares edges with 4 Pb and 6 Nb, and corners with 4 Nb (Nb–Se–Nb 131°). Through its 6 Se, Nb2 shares a face with 1 Nb, edges with 1 Pb and 6 Nb, and corners with 3 Pb and 4 Nb (Nb–Se–Nb 125 to 131°). Through its 6 Se, Nb3 shares faces with 1 Pb and 1 Nb, edges with 4 Nb, and corners with 4 Pb and 6 Nb (Nb–Se–Nb 125 to 131°).", "The relaxed crystal is itself among the listed phases, one from the Materials Project, and the Materials Project or the COD lists a sample in its space group.", "The magnetic order is undecided, since the lowest states are too close to rank with confidence. DFT often gives a metal weak moments that the real one lacks, so this one's may not be real."]}, "run_times": {"relaxation_and_ground_state": ["r²SCAN single point (14 atoms, 40 k-points, spin-polarised): 14 s on 4 vCPUs (AMD EPYC 9R45).", "r²SCAN relaxation (14 atoms, 144 k-points, spin-polarised, 8 steps): 5 s on one H100 GPU.", "r²SCAN relaxation (14 atoms, 360 k-points, spin-polarised, 6 steps): 60 s on 16 vCPUs (AMD EPYC).", "r²SCAN relaxation (14 atoms, 360 k-points, 6 steps): 2.6 min on 4 vCPUs (Intel Xeon Platinum 8259CL).", "r²SCAN single point, 8 runs (light settings): from 8 s (14 atoms, 192 k-points) to 76 s (28 atoms, 96 k-points, spin-polarised) on 16 vCPUs (AMD EPYC), summing to 5.2 min.", "r²SCAN single point with band energies (14 atoms, 360 k-points, bands at 231 k-points, spin-polarised): 49 s on 16 vCPUs (AMD EPYC).", "r²SCAN single point with density of states (14 atoms, 60 k-points, 480-point k-mesh for the density of states, spin-polarised): 18 s on 16 vCPUs (AMD EPYC).", "r²SCAN+SOC single point with density of states (14 atoms, 60 k-points, 480-point k-mesh for the density of states): 9.3 min on 16 vCPUs (Intel Xeon).", "Together these used 4.6 vCPU-hours and 5 s of an H100."]}}